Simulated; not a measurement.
{"formula": "Sr3Al2WO9", "space_group": "P-3m1", "property": "band gap", "method": {"name": "HSE06, without phonons or spin–orbit coupling, but for the values that name the coupling", "program": "dft", "known_error": "In our tests on 25 oxides of early transition metals to which it gave 2 to 4 eV, HSE06 missed the measured gap, mostly an edge of absorption, by 0.4 eV on average, and was usually too wide."}, "notes": ["The change that spin–orbit coupling makes to the gap is from HSE06 made self-consistent with it."], "values": {"band_gap_eV": 3.5, "gap_type": "indirect", "valence_top_at": "A", "conduction_bottom_at": "Γ", "least_direct_gap_eV": 3.58, "least_direct_gap_at": "Γ", "band_gap_with_spin_orbit_eV": 3.39, "least_direct_gap_with_spin_orbit_eV": 3.48}, "structure": {"cell": {"a": 5.427, "c": 6.683}, "sites": [["Sr", "1a", 0, 0, 0], ["Sr", "2d", "1/3", "2/3", 0.3144], ["Al", "2d", "1/3", "2/3", 0.8522], ["W", "1b", 0, 0, 0.5], ["O", "3e", 0.5, 0, 0], ["O", "6i", 0.1669, 0.8331, 0.6651]], "relaxed_in": "r²SCAN", "starting_structure": "a calculated one from the Alexandria database"}, "ground_state": {"method": "r²SCAN", "program": "dft", "energy_above_hull_meV_per_atom": 0, "band_gap_eV": 2.48, "band_gap_with_spin_orbit_eV": 2.37, "magnetic_order": "none"}, "run_times": {"this_property": ["HSE06 single point, 2 runs (15 atoms): 12 s (18 k-points) and 31 s (72 k-points) on 16 vCPUs (AMD EPYC).", "HSE06+SOC single point (15 atoms, 18 k-points): 43 s on 16 vCPUs (AMD EPYC).", "Together these used 23 vCPU-minutes."]}}